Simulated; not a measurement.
{"formula": "MnTa2S6", "space_group": "C2/m", "property": "magnetic ground state among collinear orders", "method": {"name": "r²SCAN+rVV10", "program": "dft", "known_error": "On insulators without a U in our tests, it told rightly whether a magnet has a net moment or is an antiferromagnet in 124 of 135, missed measured ordered moments by 0.4 μB on average, and gave an order to 9 of 22 that really have none. Its competing phases and elements may have used any of our builds. Put on one zero, their energies agreed within 0.13 meV per atom in nine of ten, but about one magnetic run in fifty ended in another state."}, "notes": ["The moments are spins alone, and a site's is that within a sphere whose radius is about 0.4 of its atom's shortest bond.", "A label such as S1 counts that element's sites, in the structure's order.", "The values with spin–orbit coupling rest on a further run, with no atom moved and the spins started along c. All the others leave it out."], "caution": "Some of these results are doubtful; see the notes after them.", "structure": {"cell": {"a": 12.085, "b": 3.288, "c": 9.954, "beta": 117.39}, "sites": [["Mn", "2a", 0, 0, 0], ["Ta", "4i", 0.3195, 0, 0.7088], ["S", "4i", 0.0086, 0, 0.2345], ["S", "4i", 0.2123, 0, 0.124], ["S", "4i", 0.3371, 0, 0.4584]], "relaxed_in": "r²SCAN+rVV10", "starting_structure": "a calculated one from the Alexandria database"}, "values": {"magnetic_order": "antiferromagnetic", "kind_of_order_is_decided_in_this_method": true, "net_moment_μB_per_formula_unit": 0.0, "site_moments_μB": {"Mn": [3.12, -3.12], "S1": [0.03, -0.03]}, "with_spin_orbit": {"sizes_of_spin_moments_μB": {"Mn": 3.12}}, "without_it_on_the_same_k_points": {"sizes_of_spin_moments_μB": {"Mn": 3.12}}, "list_of_orders": [{"order": "the ground state's order (spins opposed in half of the Mn–Mn pairs at 3.29 Å, 1/4 at 6.26 Å and 1/4 at 9.11 Å)", "energy_meV_per_magnetic_atom": -30}, {"order": "spins opposed in half of the Mn–Mn pairs at 3.29 Å, 3/4 at 6.26 Å and 1/4 at 9.11 Å", "energy_meV_per_magnetic_atom": -30}, {"order": "spins opposed in half of the Mn–Mn pairs at 3.29 Å, 1/4 at 6.26 Å and 3/4 at 9.11 Å", "energy_meV_per_magnetic_atom": -29}, {"order": "spins opposed in half of the Mn–Mn pairs at 3.29 Å, 3/4 at 6.26 Å and 3/4 at 9.11 Å", "energy_meV_per_magnetic_atom": -28}, {"order": "spins opposed in all of the Mn–Mn pairs at 3.29 Å, half at 6.26 Å and half at 9.11 Å", "energy_meV_per_magnetic_atom": -26}, {"order": "parallel spins", "energy_meV_per_magnetic_atom": 0}]}, "ground_state": {"method": "r²SCAN+rVV10", "program": "dft", "energy_above_hull_meV_per_atom": 48}, "notes_on_the_results": {"notes": ["By their coarse meshes of k-points, the list's energies can be several meV off.", "Another structure of this formula, one from Alexandria in space group C2/m too but with its atoms arranged differently, lies 15 meV per atom below the crystal.", "Spins are opposed in half of the Mn–Mn pairs at 3.29 Å. The spins form (1 1 −1) layers 3.1 Å apart, two up and two down.", "This is the lowest state found from 13 collinear starts. The list's distances and energies, per Mn, are from rougher runs with fewer k-points, on the structure relaxed from parallel spins. With the two compared states relaxed and with the full k-points, this state lies 29 meV per Mn below parallel spins. The list leaves out further states, from +2.2 up.", "By our own fit to the orders' energies, the Mn–Mn pairs at 3.29 Å favour opposed spins, yet this order has half of them parallel. So a non-collinear order, which this search leaves out, is likely to be lower.", "The ground state's band edges weren't searched for again with spin–orbit coupling, so its gap with that may be too wide.", "Calculated moments can open a gap as narrow as this crystal's in one that is really a metal, as r²SCAN's do in TaSe₂, though a real gap may also be wider."]}}